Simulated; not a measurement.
{"formula": "Zr4Pd3Au", "space_group": "Pm", "property": "relaxed structure and formation energy", "method": {"name": "r²SCAN", "program": "our DFT code", "known_error": "On alloys and other crystals with few anions or none in our tests, it missed measured formation enthalpies by 0.05 eV per atom and volumes by 1.5% on average. Its competing phases and elements may have used any of our builds. Put on one zero, their energies agreed within 0.13 meV per atom in nine of ten, but about one magnetic run in fifty ended in another state."}, "notes": ["A learned potential took the relaxation's first steps, and DFT finished it. No distortion of lower symmetry was looked for, except any that an order of spins or orbitals brings, so the crystal may be unstable against one.", "The values with spin–orbit coupling rest on a further run, with no atom moved. All the others leave it out. In our tests on six compounds, our DFT code and VASP differed by 0.01 eV per atom on average in the coupling's effect on the formation energy.", "The hull is built from a list of measured and predicted phases of these elements, in the same method. Most of those were relaxed by a learned potential and then loosely by DFT, which in a few left the potential's cell as it was.", "In our tests the cohesive energies of 22 transition metals missed by 0.4 eV per atom on average, and a compound carries its elements' errors in proportion.", "The states at the Fermi level are averaged over about 0.1 eV.", "A label such as Zr1 counts that element's sites, in the structure's order.", "The formation energy is relative to ω-Zr (lower in r²SCAN than its usual form), fcc Pd (ferromagnetic in r²SCAN, unlike the real metal; the moments lower that metal by about 10 meV per Pd atom) and fcc Au.", "Our list of phases has no other structure of this formula, so none was compared."], "values": {"formation_energy_eV_per_atom": -0.639, "energy_above_hull_meV_per_atom": 21, "cohesive_energy_eV_per_atom": 5.45, "band_gap_eV": 0.0, "states_at_fermi_level_per_eV_per_atom": 0.93, "unenhanced_sommerfeld_coefficient_mJ_per_K2_per_mol_of_atoms": 2.19, "density_g_per_cm3": 9.45, "volume_Å3_per_atom": 19.35, "magnetic_order": "none", "formation_energy_with_spin_orbit_eV_per_atom": -0.654, "band_gap_with_spin_orbit_eV": 0.0, "states_at_fermi_level_with_spin_orbit_per_eV_per_atom": 0.91, "dimensions_of_bonding": 3, "is_polar": true, "nearest_neighbours_Å": {"Zr–Pd": 2.78, "Zr–Au": 2.84}, "neighbours": {"Zr1, Zr2 and Zr3": "5 Pd at 2.78 to 2.99 Å, 2 Au at 2.84 to 2.93 Å and 8 Zr at 3.35 to 3.71 Å", "Zr4": "6 Pd (1 at 2.83, 4 at 2.84 and 1 at 2.91 Å), 1 Au at 2.90 Å and 8 Zr at 3.37 to 3.71 Å", "Pd1": "7 Zr at 2.79 to 2.94 Å and 4 Pd (2 at 2.83 and 2 at 3.36 Å)", "Pd2": "7 Zr at 2.78 to 2.99 Å, 2 Au at 2.84 Å and 2 Pd at 3.36 Å", "Pd3": "7 Zr at 2.81 to 2.91 Å, 2 Pd at 2.83 Å and 2 Au at 3.36 and 3.37 Å", "Au": "7 Zr at 2.84 to 2.93 Å and 4 Pd (2 at 2.84, 1 at 3.36 and 1 at 3.37 Å)"}, "lowest_mixture_of_other_formulas": [{"formula": "ZrPd", "space_group": "Cmcm", "share_of_atoms": 0.75, "formation_energy_eV_per_atom": -0.68, "structure_is_from": "the Materials Project"}, {"formula": "ZrAu", "space_group": "P4/nmm", "share_of_atoms": 0.25, "formation_energy_eV_per_atom": -0.599, "structure_is_by_analogy": true}], "energy_above_that_mixture_meV_per_atom": 21}, "structure": {"cell": {"a": 5.517, "b": 4.403, "c": 6.372, "beta": 90.13}, "sites": [["Zr", "1a", 0, 0, 0], ["Zr", "1a", 0.2281, 0, 0.5125], ["Zr", "1b", 0.5056, 0.5, 0.1558], ["Zr", "1b", 0.7159, 0.5, 0.6605], ["Pd", "1a", 0.5136, 0, 0.8798], ["Pd", "1a", 0.7075, 0, 0.3796], ["Pd", "1b", 0.2089, 0.5, 0.7863], ["Au", "1b", 0.0142, 0.5, 0.2867]], "relaxed_in": "r²SCAN", "before_relaxation": {"source": "a guess, made by putting other elements into another crystal's structure, and relaxing or resizing it with learned potentials", "space_group": "Pm", "cell": {"a": 5.46, "b": 4.504, "c": 6.318, "beta": 90.69}, "sites": [["Zr", "1a", 0, 0, 0], ["Zr", "1a", 0.228, 0, 0.5081], ["Zr", "1b", 0.4998, 0.5, 0.1533], ["Zr", "1b", 0.7133, 0.5, 0.6581], ["Pd", "1a", 0.5118, 0, 0.8793], ["Pd", "1a", 0.7086, 0, 0.3723], ["Pd", "1b", 0.2074, 0.5, 0.7846], ["Au", "1b", 0.0112, 0.5, 0.2879]]}}, "notes_on_the_results": {"notes": ["The relaxed crystal is itself among the listed phases, one built by analogy with a form of Gd₄Pd₃Au.", "No lower state came from starting with parallel or opposed spins."]}, "run_times": {"relaxation_and_ground_state": ["The learned potential PET-MAD, first guess at the structure, which DFT may not use (8 atoms): 9 s on 4 vCPUs (Intel Xeon).", "Our DFT code, r²SCAN single point, 21 runs (8 atoms): from 18 s (192 k-points, light settings) to 73 s (192 k-points, spin-polarised, light settings) on 4 vCPUs (AMD EPYC), summing to 16 min.", "Our DFT code, r²SCAN single point (8 atoms, 560 k-points): 17 s on 16 vCPUs (AMD EPYC).", "Our DFT code, r²SCAN relaxation (8 atoms, 240 k-points, 7 steps): 19 s on 16 vCPUs (AMD EPYC).", "Our DFT code, r²SCAN single point with band energies (8 atoms, 288 k-points, bands at 394 k-points): 21 s on 16 vCPUs (AMD EPYC).", "Our DFT code, r²SCAN single point with density of states (8 atoms, 128 k-points, 1,024-point k-mesh for the density of states): 12 s on 16 vCPUs (AMD EPYC).", "Our DFT code, r²SCAN+SOC single point with density of states (8 atoms, 128 k-points, 1,024-point k-mesh for the density of states): 52 s on 16 vCPUs (AMD EPYC).", "Together these used 99 vCPU-minutes."]}}